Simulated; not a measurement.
{"formula": "Y4ZrIr5", "space_group": "P4/mmm", "property": "orbital make-up of the electronic states", "method": {"name": "r²SCAN, with Löwdin's projections of the states", "program": "our DFT code", "known_error": "In our tests on 61 crystals, our DFT code and VASP agreed within 0.05 eV on a centre and 1 point on a share nine times in ten, but another choice of orbitals often changes a share by 10 to 60% of itself, and typically moves a centre by 0.1 eV, or by 0.3 for an early metal's d and 0.7 for a metal's p."}, "notes": ["Our DFT code projects the states on free atoms' orbitals, made orthogonal by Löwdin's method, and our own script averages over energy, so counts and shares are approximate.", "A shell's centre is the mean energy of the middle 80% of its filled states, over all its element's atoms, and its marks are the means around their 10% and 90% points. Its count includes its share of the bonds, so a formally empty shell has one too.", "Energies are from the Fermi level, and states are counted down to −12 eV, or −17 for Y 4d and Zr 4d. A shell may have gaps between its marks, so its centre is a mean and needn't be a level. Weight in a distant band can pull a mark far out, and the centre too.", "Densities of states are of both spins, and are converged to about 5%, except beside narrow peaks and in dips. Those at the Fermi level are averaged over about 0.1 eV, so beside a steep edge they take in its tail.", "The rest of the states lies in shells that aren't named, such as most elements' outer s, or in no orbital, as between the atoms. Most metals' empty p shells aren't projected on, so their neighbours' counts and shares take in part of that weight.", "The d shell of Y is wide enough to take in part of the neighbours' states, so its weight in the filled states and at the Fermi level can be too high.", "These states are calculated without spin–orbit coupling, which would split Ir 5d."], "structure": {"cell": {"a": 3.327, "c": 17.658}, "sites": [["Y", "2g", 0, 0, 0.1973], ["Y", "2g", 0, 0, 0.3991], ["Zr", "1a", 0, 0, 0], ["Ir", "1d", 0.5, 0.5, 0.5], ["Ir", "2h", 0.5, 0.5, 0.0873], ["Ir", "2h", 0.5, 0.5, 0.2961]], "relaxed_in": "r²SCAN", "starting_structure": "a calculated one from the Alexandria database"}, "values": {"filled_shells": {"Y 4d": {"electrons_per_atom": 2.1, "centre_eV": -2.86, "lower_mark_eV": -4.6, "upper_mark_eV": -1.0}, "Zr 4d": {"electrons_per_atom": 2.9, "centre_eV": -3.61, "lower_mark_eV": -5.3, "upper_mark_eV": -1.3}, "Ir 5d": {"electrons_per_atom": 8.1, "centre_eV": -2.71, "lower_mark_eV": -4.1, "upper_mark_eV": -1.4}}, "states_at_the_fermi_level_per_eV_per_atom": 0.37, "mean_states_per_eV_per_atom_in_ranges_from_the_fermi_level": {"−1.5 to 0 eV": 0.47, "−0.3 to 0 eV": 0.39, "0 to 0.3 eV": 0.38, "0 to 1.5 eV": 0.65}, "shares_at_the_fermi_level_percent": {"Ir 5d": 49, "Y 4d": 19, "Zr 4d": 12, "the rest": 20}, "states_at_the_fermi_level_per_eV_per_atom_of_its_element": {"Y 4d": 0.18, "Zr 4d": 0.45, "Ir 5d": 0.36}}, "ground_state": {"method": "r²SCAN", "program": "our DFT code", "energy_above_hull_meV_per_atom": 19, "magnetic_order": "none"}, "notes_on_the_results": {"notes": ["Within 1.5 eV of the Fermi level the density of states, per eV and atom and averaged over about 0.1 eV, is highest (0.93) at the lower end of that range. Within 1.5 eV of the Fermi level it is lowest (0.33) at −0.55 eV."]}, "run_times": {"this_property": ["Our DFT code, r²SCAN single point with density of states (10 atoms, 363 k-points, 1,600-point k-mesh for the density of states): 21 s on 16 vCPUs (AMD EPYC)."]}}